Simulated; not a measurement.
{"formula": "CsGdZnS3", "space_group": "Cmcm", "property": "magnetic ground state among collinear orders", "method": {"name": "r²SCAN+rVV10", "program": "dft", "known_error": "On compounds whose moments are Gd's in our tests, it told rightly whether a magnet has a net moment or is an antiferromagnet in 74 of 88, and gave a net moment to 14 of the 68 antiferromagnets. Its competing phases and elements may have used any of our builds. Put on one zero, their energies agreed within 0.13 meV per atom in nine of ten, but about one magnetic run in fifty ended in another state."}, "notes": ["The moments are spins alone, and a site's is that within a sphere whose radius is about 0.4 of its atom's shortest bond.", "The gap in r²SCAN+rVV10 is typically 20 to 30% too narrow, by our tests."], "caution": "Some of these results are doubtful; see the notes after them.", "structure": {"cell": {"a": 4.021, "b": 15.247, "c": 10.623}, "sites": [["Cs", "4c", 0, 0.2613, 0.25], ["Gd", "4a", 0, 0, 0], ["Zn", "4c", 0, 0.5412, 0.25], ["S", "4c", 0, 0.9499, 0.25], ["S", "8f", 0, 0.3832, 0.5626]], "relaxed_in": "r²SCAN+rVV10", "starting_structure": "a calculated one, made by putting other elements into a structure from the Materials Project or the Crystallography Open Database and relaxing it with the learned potential PET-OMat"}, "values": {"magnetic_order": "antiferromagnetic", "kind_of_order_is_decided_in_this_method": true, "net_moment_μB_per_formula_unit": 0.0, "site_moments_μB": {"Gd": [6.96, -6.96]}, "list_of_orders": [{"order": "the ground state's order (spins opposed in all of the Gd–Gd pairs at 4.02 Å, all at 5.31 Å and half at 7.88 Å)", "energy_meV_per_magnetic_atom": -2.6}, {"order": "spins opposed in all of the Gd–Gd pairs at 4.02 Å, half at 5.31 Å and half at 7.88 Å", "energy_meV_per_magnetic_atom": -2.1}, {"order": "spins opposed in all of the Gd–Gd pairs at 4.02 Å, none at 5.31 Å and half at 7.88 Å", "energy_meV_per_magnetic_atom": -1.5}, {"order": "spins opposed in none of the Gd–Gd pairs at 4.02 Å, all at 5.31 Å and none at 7.88 Å", "energy_meV_per_magnetic_atom": -1.1}, {"order": "parallel spins", "energy_meV_per_magnetic_atom": 0}]}, "ground_state": {"method": "r²SCAN+rVV10", "program": "dft", "energy_above_hull_meV_per_atom": 0}, "notes_on_the_results": {"notes": ["By their coarse meshes of k-points, the list's energies can be several meV off.", "Spins are opposed in all of the Gd–Gd pairs at 4.02 Å and in all at 5.31 Å. The spins form alternating (112) layers, 3.1 Å apart. The pairs that S bridges at over 140° are Gd–S–Gd at 5.31 Å (148°), all opposed.", "This is the lowest state found from nine collinear starts. The list's distances and energies, per Gd, are from rougher runs with fewer k-points, on the structure relaxed from parallel spins. With the full k-points, and relaxed only where that promised a gain, this state lies 2.5 meV per Gd below parallel spins. Relaxing this order promised next to no gain, so its structure is the one to which the parallel start relaxed. The list leaves out further states, from −1.1 up."]}}